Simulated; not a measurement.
{"formula": "Sc3Al", "space_group": "P6_3/mmc", "property": "vacancy", "of": {"defect": "Al vacancy", "charge": 0}, "method": {"name": "r²SCAN supercell, relaxed in a fixed cell", "program": "dft", "known_error": "In 25 pure metals the vacancy's energy was 0.3 eV from the measured one on average and up to 1.1 eV off; no alloy or metallic compound was checked, and of magnetic compounds only two oxides, whose O vacancies were 0.3 and 0.9 eV too high."}, "notes": ["It is in a ferromagnetic supercell of 48 atoms that repeats every 10.2 Å.", "In the compound the chemical potential of Al is at most its element's, and wherever it is lower, the vacancy costs less by as much.", "The remaining notes are on the crystal's structure and ground state.", "r²SCAN can give a metal moments that are too large, or that the real one lacks, and can choose the wrong order."], "caution": "The crystal's structure or ground state is in some doubt; see the notes after the results.", "structure": {"cell": {"a": 6.301, "c": 5.075}, "sites": [["Sc", "6h", 0.8287, 0.6574, 0.25], ["Al", "2c", "1/3", "2/3", 0.25]], "relaxed_in": "r²SCAN", "starting_structure": "a calculated one from the Materials Project"}, "values": {"formation_energy_with_its_atom_put_in_its_element_eV": 3.48, "the_same_with_no_atom_moved_eV": 3.53, "element_as": "fcc Al (space group Fm-3m)", "change_of_net_moment_muB": 2.6}, "ground_state": {"method": "r²SCAN", "program": "dft", "energy_above_hull_meV_per_atom": 0, "magnetic_order": "ferromagnetic"}, "notes_on_the_results": {"notes": ["Relaxing moves the nearest atoms: 12 Sc by 0.04 Å outwards on average.", "A learned potential (PET-OMat) gave DFT its first guess, and found no other low minimum by pushing the atoms around this vacancy.", "The remaining notes are on the crystal's structure and ground state.", "Learned potentials relaxed some other structures of this formula and put them higher, and DFT didn't calculate them, so one may still be lower."]}, "run_times": {"this_property": ["The learned potential PET-OMat, relaxations of a supercell with a vacancy (47 atoms, 1 defect position): 23 s on 16 vCPUs (AMD EPYC).", "r²SCAN relaxation in a fixed cell, 2 runs (3×3×3 k-mesh, spin-polarised): 3.7 min (47 atoms, 4 steps) and 9.7 min (48 atoms, 3 steps) on 4 vCPUs.", "r²SCAN single point, 3 runs (spin-polarised): from 10 s (8 atoms, 162 k-points) to 2.5 min (47 atoms, 3×3×3 k-mesh) on 4 vCPUs, summing to 3.0 min.", "r²SCAN single point (47 atoms, 162 k-points, spin-polarised): 8 s on one H100 GPU.", "Together these used 72 vCPU-minutes and 8 s of an H100.", "Its runs, timed or not, include those on the perfect crystal, but not any shared ones behind its element's energy."]}}